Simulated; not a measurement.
{"series": "MoF* + H* → Mo* + HF*, on the clean faces of conductors", "what_changes": "the face", "about": "These values are gathered from the members' own records, and the series may have further members that aren't given here. A pair of members is compared in the methods that have both. The methods disagree on it if two put it in opposite orders, each by more than any stated margin, and it's otherwise too close to tell if one is within that margin. Signs are counted likewise. A percentage is null where the mean size is within the margin. Agreement between methods doesn't show that they're right.", "quantities": [{"quantity": "the reaction's energy, in eV", "methods_and_checks": ["Plane-wave PAW DFT. rev-vdW-DF2 made the structures and vibrations, from starts that learned potentials proposed, and r²SCAN+rVV10, optB88-vdW and RPBE are single points on those structures. optB88-vdW is close kin to rev-vdW-DF2, so their agreement shows little, and RPBE has no dispersion, so it binds large fragments too weakly. A star marks what is adsorbed. Each fragment is alone in its cell on a clean face, where a film that grows is crowded and rough. Energies are electronic, with no zero-point energy unless they say so. Against 9 binding energies of H, O and small molecules on Ru, Rh and Ir, derived from measurements, the mean absolute error was 0.33 eV (29% of the mean size) in rev-vdW-DF2, 0.49 (43%) in r²SCAN+rVV10, 0.33 (29%) in optB88-vdW and 0.29 (25%) in RPBE. In rev-vdW-DF2, all of them were too strong. RPBE's error is mostly that of NH₃ and two alkanes, which it binds too weakly or not at all. In rev-vdW-DF2, 7 differences between them of over 0.2 eV (0.61 on average) were 25% off, and 100% had the right sign. So rev-vdW-DF2 missed our pass mark (0.2 eV and 25%, with differences under 50% off and 85% right in sign). Trends between faces are barely tested. No measured case had a halogen, a precursor or a large ligand, or was on Mo or a compound. In all 26 whole reactions that were checked against tabulated enthalpies (of metal halides, carbonyls and RuO₄), all four methods put the way from the gaseous precursor to the film too far uphill, by a mean 1.6 to 1.9 eV a molecule (47% to 57% of the mean size). Their spread doesn't show this error, and how it's shared among the steps is unknown."], "members": [{"member": "Mo(110)", "rev-vdW-DF2": 1.84, "r²SCAN+rVV10": 2.0, "optB88-vdW": 1.87, "RPBE": 1.87}, {"member": "Mo(111)", "rev-vdW-DF2": 1.81, "r²SCAN+rVV10": 2.02, "optB88-vdW": 1.87, "RPBE": 1.75}, {"member": "Mo(321)", "rev-vdW-DF2": 1.92, "r²SCAN+rVV10": 2.06, "optB88-vdW": 1.99, "RPBE": 1.99}, {"member": "Mo₃Si(110)", "rev-vdW-DF2": 1.5, "r²SCAN+rVV10": 1.58, "optB88-vdW": 1.5, "RPBE": 1.42}, {"member": "Mo₅Si₃(110)", "rev-vdW-DF2": 2.32, "r²SCAN+rVV10": 2.49, "optB88-vdW": 2.36, "RPBE": 2.21}, {"member": "hexagonal MoSi₂(10-11)", "rev-vdW-DF2": 2.06, "r²SCAN+rVV10": 2.49, "optB88-vdW": 2.05, "RPBE": 1.98}, {"member": "tetragonal MoSi₂(110)", "rev-vdW-DF2": 1.73, "r²SCAN+rVV10": 1.77, "optB88-vdW": 1.79, "RPBE": 1.76}, {"member": "tetragonal MoSi₂(112)", "rev-vdW-DF2": 2.06, "r²SCAN+rVV10": 2.22, "optB88-vdW": 2.13, "RPBE": 2.02}, {"member": "β-Mo₂N(001)", "rev-vdW-DF2": 2.15, "r²SCAN+rVV10": 2.29, "optB88-vdW": 2.13, "RPBE": 2.19}], "agreement": {"margin": 0.05, "all methods but RPBE": {"on_each_member's_sign": {"agree": 9, "disagree": 0}, "on_each_pair's_order": {"agree": 30, "disagree": 2, "too_close_to_tell": 4}}, "all methods": {"on_each_member's_sign": {"agree": 9, "disagree": 0}, "on_each_pair's_order": {"agree": 26, "disagree": 2, "too_close_to_tell": 8}}, "r²SCAN+rVV10 against rev-vdW-DF2": {"on_each_member's_sign": {"agree": 9, "disagree": 0}, "on_each_pair's_order": {"agree": 31, "disagree": 1, "too_close_to_tell": 4}, "mean_difference": 0.17, "mean_absolute_difference_as_percent_of_the_mean_size": 8.8, "mean_absolute_difference_in_changes_between_members_as_percent_of_their_mean_size": 38.6}, "optB88-vdW against rev-vdW-DF2": {"on_each_member's_sign": {"agree": 9, "disagree": 0}, "on_each_pair's_order": {"agree": 33, "disagree": 0, "too_close_to_tell": 3}, "mean_difference": 0.0333, "mean_absolute_difference_as_percent_of_the_mean_size": 2.1, "mean_absolute_difference_in_changes_between_members_as_percent_of_their_mean_size": 14.3}, "RPBE against rev-vdW-DF2": {"on_each_member's_sign": {"agree": 9, "disagree": 0}, "on_each_pair's_order": {"agree": 30, "disagree": 0, "too_close_to_tell": 6}, "mean_difference": -0.0222, "mean_absolute_difference_as_percent_of_the_mean_size": 3.1, "mean_absolute_difference_in_changes_between_members_as_percent_of_their_mean_size": 26.4}}}, {"quantity": "the barrier, as the rise from the reactants to the highest of them, the top and the products, in eV", "methods_and_checks": ["Plane-wave PAW DFT. rev-vdW-DF2 made the structures and vibrations, from starts that learned potentials proposed, and r²SCAN+rVV10, optB88-vdW and RPBE are single points on those structures. optB88-vdW is close kin to rev-vdW-DF2, so their agreement shows little, and RPBE has no dispersion, so it binds large fragments too weakly. A star marks what is adsorbed. Each fragment is alone in its cell on a clean face, where a film that grows is crowded and rough. Energies are electronic, with no zero-point energy unless they say so. Against 15 barriers of small molecules on Ru, Rh, Ir and NiAl, derived from measurements (three are those of functionals that match molecular beams, one of them RPBE), the mean absolute error was 0.41 eV (46% of the mean size) in rev-vdW-DF2, 0.50 (55%) in r²SCAN+rVV10, 0.35 (39%) in optB88-vdW and 0.16 (18%) in RPBE. On average rev-vdW-DF2 put the 7 from the gas 0.56 eV (77%) too low, the 5 splittings on the surface 0.29 eV (31%) too low and the 3 recombinations 0.28 eV (22%) too high. In rev-vdW-DF2, 29 differences between them of over 0.2 eV (0.87 on average) were 58% off, and 86% had the right sign. So rev-vdW-DF2 missed our pass mark (0.2 eV and 25%, with differences under 50% off and 85% right in sign). RPBE met it. Trends between faces are barely tested. No measured case had a halogen, a precursor or a large ligand, or was on Mo or a silicide. In all 26 whole reactions that were checked against tabulated enthalpies (of metal halides, carbonyls and RuO₄), all four methods put the way from the gaseous precursor to the film too far uphill, by a mean 1.6 to 1.9 eV a molecule (47% to 57% of the mean size). Their spread doesn't show this error, and how it's shared among the steps is unknown."], "members": [{"member": "Mo(110)", "rev-vdW-DF2": 1.85, "r²SCAN+rVV10": 2.04, "optB88-vdW": 1.87, "RPBE": 1.87}, {"member": "Mo(111)", "rev-vdW-DF2": 1.97, "r²SCAN+rVV10": 2.19, "optB88-vdW": 2.02, "RPBE": 1.87}, {"member": "Mo(321)", "rev-vdW-DF2": 2.21, "r²SCAN+rVV10": 2.37, "optB88-vdW": 2.28, "RPBE": 2.3}, {"member": "Mo₃Si(110)", "rev-vdW-DF2": 1.51, "r²SCAN+rVV10": 1.58, "optB88-vdW": 1.53, "RPBE": 1.47}, {"member": "Mo₅Si₃(110)", "note": "The saddle's mode hardly changes the reacting Mo–F or F–H distance, so it's mainly another motion, such as a turn, a slide or an approach to the slab. ", "rev-vdW-DF2": 2.34, "r²SCAN+rVV10": 2.49, "optB88-vdW": 2.38, "RPBE": 2.21}, {"member": "hexagonal MoSi₂(10-11)", "rev-vdW-DF2": 2.11, "r²SCAN+rVV10": 2.51, "optB88-vdW": 2.11, "RPBE": 1.98}, {"member": "tetragonal MoSi₂(110)", "rev-vdW-DF2": 1.81, "r²SCAN+rVV10": 1.9, "optB88-vdW": 1.87, "RPBE": 1.76}, {"member": "tetragonal MoSi₂(112)", "rev-vdW-DF2": 2.06, "r²SCAN+rVV10": 2.22, "optB88-vdW": 2.13, "RPBE": 2.02}, {"member": "β-Mo₂N(001)", "rev-vdW-DF2": 2.32, "r²SCAN+rVV10": 2.47, "optB88-vdW": 2.28, "RPBE": 2.21}], "agreement": {"margin": 0.05, "all methods but RPBE": {"on_each_member's_sign": {"agree": 9, "disagree": 0}, "on_each_pair's_order": {"agree": 28, "disagree": 1, "too_close_to_tell": 7}}, "all methods": {"on_each_member's_sign": {"agree": 9, "disagree": 0}, "on_each_pair's_order": {"agree": 26, "disagree": 3, "too_close_to_tell": 7}}, "r²SCAN+rVV10 against rev-vdW-DF2": {"on_each_member's_sign": {"agree": 9, "disagree": 0}, "on_each_pair's_order": {"agree": 29, "disagree": 1, "too_close_to_tell": 6}, "mean_difference": 0.177, "mean_absolute_difference_as_percent_of_the_mean_size": 8.7, "mean_absolute_difference_in_changes_between_members_as_percent_of_their_mean_size": 31.5}, "optB88-vdW against rev-vdW-DF2": {"on_each_member's_sign": {"agree": 9, "disagree": 0}, "on_each_pair's_order": {"agree": 32, "disagree": 0, "too_close_to_tell": 4}, "mean_difference": 0.0322, "mean_absolute_difference_as_percent_of_the_mean_size": 2.0, "mean_absolute_difference_in_changes_between_members_as_percent_of_their_mean_size": 13.3}, "RPBE against rev-vdW-DF2": {"on_each_member's_sign": {"agree": 9, "disagree": 0}, "on_each_pair's_order": {"agree": 30, "disagree": 2, "too_close_to_tell": 4}, "mean_difference": -0.0544, "mean_absolute_difference_as_percent_of_the_mean_size": 3.9, "mean_absolute_difference_in_changes_between_members_as_percent_of_their_mean_size": 26.8}}}]}